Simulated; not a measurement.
{"material": "amorphous SiO₂/largely crystalline HfO₂ with an oxide layer of Li, at 10.9×10¹⁴ cations/cm²", "family": "thinner and thicker dipole layers between amorphous silica and largely crystalline hafnia", "design": {"dopant": "Li", "codopant": null, "share": 50, "cations": 12}, "added_cations_1e14_per_cm2": {"Li": 10.88}, "method": "Learned potentials made this structure. NEP89 quenched the two films, and PET-MAD relaxed them, and then, with every mass set to 25 u, melted the middle of the stack at 5000 K, held it at 3200 K for 4.5 ps, cooled it to 1400 K in 9 ps and then to 100 K, and relaxed it. r²SCAN at 500 eV (PAW, Γ point, dipole correction) then relaxed it for up to 12 steps, towards 0.12 eV/Å. Atoms tagged 0 stayed where the potentials put them, and those tagged 2 moved as one body. The undoped stacks' and crystalline oxides' values were calculated beforehand in the DFT code, with the same PAW files. A threshold shift is the vacuum step of a blank, which is the same stack with a layer of HfO₂, less this stack's. The blank's layer has as many cations as this one. What HSE06 adds to the blank is taken from a blank with eight. No cell was tested for whether bonds still join the silica to the hafnia.", "check_against_measurements": "At this dose the method failed its check. With La, Al and Y, mean shifts from the blank were 0.37 V off, where predicting no shift gives 0.29, though the three came out in the measured order. From the stack with no layer, which wasn't the check's zero, they were 0.20 V off. The measured values were interpolated or scaled from other doses, and the other elements and quantities are unchecked at this one. No measured shift was compared for Li.", "limits": "There is no silicon channel, gate metal or fixed charge, and the layer was put at the interface by hand. The potentials have no explicit long-range electrostatics. PET-MAD's energies favour large dipoles more than r²SCAN's do, so it probably exaggerates differences between layers. The slab's free faces can set its gap. The melt's height is fixed by an assumed volume for each oxide, which the added thickness mostly repeats.", "note": "This is one small glass. Its step scatters from glass to glass by 0.6 to 1.2 V, depending on the layer, so only the mean of many is a prediction. A state's shares are as the DFT code divides it among the atoms, and another division would give other shares.", "zero_of_the_shifts": "The blank only adds HfO₂ to HfO₂, which should shift nothing, yet its vacuum step lies 0.41 ± 0.05 V from that of the stack with no layer, for an unknown cause. So the zero of these shifts is unsure by about that much, and those from the blank were mostly more negative than the measured ones.", "threshold_shift_of_all_cells_V": {"mean": -1.073, "standard_error": 0.085, "cells": 125, "mean_from_the_stack_with_no_layer": -0.671}, "r2SCAN": {"vacuum_step_hafnia_less_silica_eV": 0.074, "slab_gap_eV": 4.304, "highest_filled_state_shares": {"Si": 0.0, "O": 0.92, "Hf": 0.04, "Li": 0.03}, "lowest_empty_state_shares": {"Si": 0.26, "O": 0.68, "Hf": 0.0, "Li": 0.05}, "threshold_shift_V": -2.045, "largest_force_left_eV_per_angstrom": 0.074, "dopants": {"Li": {"effective_coordination_number": 2.93, "oxygen_bond_angstrom": 1.924, "share_of_its_oxygens_on_Si": 0.62, "share_of_its_oxygens_on_Hf": 0.48}}, "Si_O_Si_bridges": 42, "oxygens_on_one_Si": 12, "O_O_bonds": 0}, "structure_from_the_learned_potentials": {"cell_angstrom": [10.5, 10.5, 28.0], "elements": "Si O Si O O Si Si O Si O O O O Si O Si O O O O Si O Si O O Si Si Si O O O O Si O O Si O O O Si O O O Si O Si O O O O O O O Si Si O O O O O O O Si Si Si O Si O O Si O O O Hf O O O Hf Hf O Hf O O O O O O O O O O Hf O O O Hf O O O Hf O O O O O Hf O O O Hf O Hf O Hf Hf O Hf O O O O O Hf Hf O Hf Hf O O O Hf O Hf Hf O O Hf O O O Hf O Hf Hf Li Li O Li Li Li O Li Li O Li O Li Li Li O Li O", "tags": "000011000110111111111010000111101010110101001101010011001110000000001100122111212212122122211111112122112221221221221211122211112212211221222111111111111111111111", "positions_angstrom": [[4.75, 7.036, 8.746], [2.42, 5.132, 6.0], [0.911, 1.338, 6.265], [9.968, 1.146, 5.496], [0.365, 9.817, 12.127], [7.26, 5.563, 9.442], [4.015, 5.354, 6.378], [6.361, 6.863, 8.956], [9.177, 10.267, 5.929], [9.975, 7.948, 9.77], [8.384, 6.032, 10.491], [8.077, 5.046, 8.098], [1.861, 3.672, 12.915], [4.324, 0.69, 11.173], [6.219, 4.53, 10.116], [9.392, 7.115, 11.182], [3.208, 4.63, 10.298], [0.154, 6.597, 11.96], [4.513, 0.93, 9.552], [2.06, 8.681, 9.731], [1.807, 4.699, 9.556], [4.184, 5.686, 7.986], [3.093, 8.306, 10.947], [8.884, 2.545, 8.211], [4.571, 6.675, 5.59], [6.017, 2.934, 6.353], [1.333, 4.062, 6.594], [7.138, 0.191, 11.024], [2.664, 7.51, 12.251], [5.876, 7.89, 13.353], [3.607, 9.767, 11.44], [9.097, 10.41, 7.569], [0.457, 3.447, 12.057], [2.568, 8.235, 5.609], [3.383, 1.825, 11.795], [8.727, 3.839, 7.237], [8.918, 2.782, 17.553], [7.062, 9.357, 10.231], [7.56, 3.459, 6.148], [7.421, 7.368, 13.496], [10.188, 4.301, 6.6], [7.54, 5.736, 13.349], [1.618, 2.688, 5.759], [0.97, 7.788, 8.962], [1.395, 6.228, 9.098], [9.967, 0.475, 11.551], [4.386, 8.223, 7.686], [0.196, 1.872, 11.941], [6.209, 0.022, 7.604], [9.83, 0.536, 9.905], [0.701, 8.116, 7.427], [10.209, 9.089, 5.408], [0.656, 4.097, 10.569], [2.99, 2.437, 13.33], [6.171, 10.5, 5.974], [0.667, 1.459, 7.864], [9.658, 4.074, 12.809], [8.392, 0.533, 11.994], [4.206, 7.325, 10.224], [5.818, 1.536, 5.513], [7.659, 10.104, 5.399], [1.819, 3.884, 8.115], [4.148, 8.184, 6.063], [5.887, 1.155, 8.714], [1.2, 8.951, 6.123], [4.926, 4.071, 5.96], [9.696, 1.158, 8.455], [5.078, 9.391, 5.473], [7.631, 7.875, 15.065], [8.22, 4.28, 13.553], [1.77, 10.483, 6.134], [5.759, 2.565, 7.923], [4.194, 4.355, 18.264], [4.343, 2.53, 22.177], [0.343, 9.534, 20.589], [6.77, 4.26, 18.917], [6.741, 0.813, 18.815], [5.28, 9.697, 18.449], [7.009, 7.78, 21.074], [1.592, 7.858, 18.939], [4.346, 6.029, 22.176], [3.2, 0.781, 22.599], [1.512, 0.733, 18.987], [5.642, 7.779, 22.546], [3.897, 7.71, 15.24], [0.345, 6.032, 20.588], [5.593, 9.533, 20.59], [7.145, 3.139, 13.097], [0.39, 4.28, 22.543], [8.119, 2.53, 20.785], [8.121, 6.031, 20.783], [6.202, 2.056, 14.637], [6.816, 7.743, 18.932], [9.536, 0.674, 18.681], [4.243, 0.99, 18.541], [5.374, 6.021, 18.526], [5.484, 0.242, 14.544], [4.252, 7.671, 18.36], [8.449, 4.281, 22.596], [0.407, 6.173, 18.421], [5.59, 2.532, 20.59], [3.201, 7.781, 22.598], [1.135, 4.255, 18.842], [6.559, 6.074, 16.918], [0.34, 2.529, 20.586], [9.595, 2.529, 22.173], [3.199, 4.281, 22.601], [1.486, 9.508, 16.806], [5.641, 4.279, 22.546], [9.597, 9.53, 22.177], [9.192, 9.445, 16.911], [9.594, 6.029, 22.174], [0.393, 0.782, 22.546], [7.776, 4.339, 17.019], [1.758, 4.281, 21.073], [2.871, 9.531, 20.786], [5.557, 8.934, 15.222], [5.593, 6.03, 20.589], [6.681, 9.425, 16.96], [9.587, 7.783, 18.669], [1.752, 6.229, 16.93], [8.451, 0.782, 22.601], [4.345, 9.531, 22.175], [7.008, 0.781, 21.075], [6.124, 2.84, 16.61], [0.215, 9.52, 18.416], [8.084, 7.701, 17.274], [7.057, 1.414, 9.826], [2.868, 2.531, 20.788], [2.872, 6.03, 20.786], [5.278, 2.65, 18.485], [5.641, 0.782, 22.548], [1.758, 0.78, 21.071], [2.804, 7.997, 16.917], [4.366, 2.94, 14.007], [8.12, 9.531, 20.792], [1.76, 7.78, 21.072], [2.236, 1.244, 14.048], [8.451, 7.778, 22.6], [0.392, 7.782, 22.544], [7.007, 4.28, 21.072], [8.446, 4.065, 15.14], [8.103, 0.628, 17.237], [0.28, 2.328, 18.418], [6.82, 3.046, 11.191], [0.803, 8.144, 12.723], [7.969, 1.306, 15.389], [2.734, 0.528, 17.543], [4.604, 3.948, 9.166], [1.777, 5.829, 12.18], [4.169, 9.65, 16.784], [4.692, 5.371, 11.077], [1.939, 0.169, 12.604], [8.445, 7.906, 12.318], [2.463, 4.439, 17.358], [9.17, 5.78, 17.323], [9.765, 2.642, 15.662], [4.062, 7.314, 13.479], [1.376, 0.69, 15.524], [0.968, 2.157, 16.628], [8.353, 8.916, 9.055], [5.796, 0.7, 11.857]]}, "structure_after_r2SCAN": {"cell_angstrom": [10.5, 10.5, 28.0], "elements": "Si O Si O O Si Si O Si O O O O Si O Si O O O O Si O Si O O Si Si Si O O O O Si O O Si O O O Si O O O Si O Si O O O O O O O Si Si O O O O O O O Si Si Si O Si O O Si O O O Hf O O O Hf Hf O Hf O O O O O O O O O O Hf O O O Hf O O O Hf O O O O O Hf O O O Hf O Hf O Hf Hf O Hf O O O O O Hf Hf O Hf Hf O O O Hf O Hf Hf O O Hf O O O Hf O Hf Hf Li Li O Li Li Li O Li Li O Li O Li Li Li O Li O", "tags": "000011000110111111111010000111101010110101001101010011001110000000001100122111212212122122211111112122112221221221221211122211112212211221222111111111111111111111", "positions_angstrom": [[4.75, 7.036, 8.746], [2.42, 5.132, 6.0], [0.911, 1.338, 6.265], [9.968, 1.146, 5.496], [0.378, 9.859, 12.11], [7.266, 5.575, 9.43], [4.015, 5.354, 6.378], [6.361, 6.863, 8.956], [9.177, 10.267, 5.929], [9.978, 7.973, 9.72], [8.41, 6.045, 10.455], [8.077, 5.046, 8.098], [1.822, 3.724, 12.834], [4.306, 0.73, 11.124], [6.22, 4.541, 10.089], [9.422, 7.146, 11.115], [3.212, 4.664, 10.291], [0.188, 6.63, 11.886], [4.495, 0.926, 9.503], [2.059, 8.69, 9.715], [1.816, 4.714, 9.539], [4.184, 5.686, 7.986], [3.095, 8.335, 10.934], [8.884, 2.545, 8.211], [4.571, 6.675, 5.59], [6.017, 2.934, 6.353], [1.333, 4.062, 6.594], [7.122, 0.201, 10.998], [2.669, 7.549, 12.243], [5.91, 8.109, 13.16], [3.572, 9.817, 11.41], [9.097, 10.41, 7.569], [0.422, 3.489, 11.983], [2.568, 8.235, 5.609], [3.383, 1.908, 11.684], [8.727, 3.839, 7.237], [8.957, 3.047, 17.344], [7.038, 9.388, 10.172], [7.56, 3.459, 6.148], [7.431, 7.548, 13.329], [10.188, 4.301, 6.6], [7.496, 5.914, 13.168], [1.618, 2.688, 5.759], [0.97, 7.788, 8.962], [1.395, 6.232, 9.07], [9.945, 0.498, 11.556], [4.386, 8.223, 7.686], [0.133, 1.916, 11.942], [6.209, 0.022, 7.604], [9.816, 0.544, 9.906], [0.701, 8.116, 7.427], [10.209, 9.089, 5.408], [0.642, 4.074, 10.479], [3.0, 2.525, 13.22], [6.171, 10.5, 5.974], [0.667, 1.459, 7.864], [9.623, 4.194, 12.636], [8.367, 0.523, 11.984], [4.21, 7.354, 10.218], [5.818, 1.536, 5.513], [7.659, 10.104, 5.399], [1.819, 3.884, 8.115], [4.148, 8.184, 6.063], [5.887, 1.155, 8.714], [1.2, 8.951, 6.123], [4.926, 4.071, 5.96], [9.696, 1.158, 8.455], [5.078, 9.391, 5.473], [7.684, 8.095, 14.862], [8.189, 4.46, 13.359], [1.77, 10.483, 6.134], [5.759, 2.565, 7.923], [4.26, 4.644, 18.008], [4.426, 2.803, 21.911], [0.426, 9.807, 20.323], [6.827, 4.541, 18.669], [6.788, 1.088, 18.573], [5.326, 9.982, 18.214], [7.092, 8.053, 20.808], [1.67, 8.124, 18.667], [4.428, 6.302, 21.91], [3.283, 1.054, 22.333], [1.587, 1.005, 18.7], [5.725, 8.052, 22.28], [4.006, 7.862, 15.107], [0.428, 6.305, 20.322], [5.676, 9.806, 20.324], [7.122, 3.319, 12.899], [0.473, 4.553, 22.277], [8.202, 2.803, 20.519], [8.204, 6.304, 20.517], [6.238, 2.27, 14.479], [6.902, 7.996, 18.685], [9.591, 0.935, 18.461], [4.292, 1.276, 18.256], [5.439, 6.298, 18.276], [5.536, 0.465, 14.393], [4.329, 7.957, 18.159], [8.532, 4.553, 22.33], [0.469, 6.43, 18.157], [5.673, 2.804, 20.324], [3.284, 8.054, 22.332], [1.211, 4.515, 18.556], [6.627, 6.342, 16.673], [0.423, 2.802, 20.32], [9.677, 2.802, 21.907], [3.281, 4.554, 22.335], [1.527, 9.742, 16.531], [5.723, 4.552, 22.28], [9.68, 9.802, 21.911], [9.252, 9.713, 16.668], [9.677, 6.302, 21.908], [0.476, 1.054, 22.28], [7.83, 4.606, 16.812], [1.841, 4.554, 20.807], [2.954, 9.804, 20.52], [5.604, 9.152, 15.046], [5.676, 6.303, 20.323], [6.738, 9.682, 16.743], [9.667, 8.046, 18.421], [1.79, 6.495, 16.652], [8.534, 1.055, 22.335], [4.428, 9.804, 21.909], [7.091, 1.053, 20.809], [6.172, 3.097, 16.388], [0.282, 9.794, 18.159], [8.161, 7.958, 17.054], [7.061, 1.436, 9.811], [2.951, 2.804, 20.522], [2.955, 6.302, 20.52], [5.318, 2.928, 18.252], [5.724, 1.055, 22.282], [1.84, 1.053, 20.805], [2.854, 8.252, 16.728], [4.358, 3.117, 13.85], [8.203, 9.804, 20.526], [1.842, 8.053, 20.806], [2.314, 1.298, 13.938], [8.534, 8.051, 22.334], [0.475, 8.055, 22.278], [7.09, 4.553, 20.806], [8.442, 4.282, 14.93], [8.167, 0.888, 17.034], [0.338, 2.591, 18.146], [6.883, 3.056, 11.051], [0.807, 8.177, 12.713], [8.031, 1.563, 15.176], [2.792, 0.805, 17.223], [4.598, 3.946, 9.17], [1.802, 5.855, 12.241], [4.208, 9.899, 16.551], [4.724, 5.319, 11.128], [1.96, 0.21, 12.534], [8.507, 8.026, 12.178], [2.545, 4.754, 17.116], [9.238, 6.028, 17.083], [9.704, 2.817, 15.421], [4.151, 7.403, 13.394], [1.272, 0.811, 15.317], [0.909, 2.344, 16.324], [8.381, 8.97, 9.043], [5.775, 0.723, 11.8]]}, "run_times": ["melt and quench of 2 cells with the learned potential PET-MAD, 64 runs (162 atoms): 2,382 to 5,534 s each on 4 vCPUs (AMD EPYC, Intel Xeon).", "r²SCAN relaxation, 125 runs (162 atoms): 84 to 815 s each on 16 vCPUs (AMD EPYC, Intel Xeon).", "HSE06 single point, 4 runs (162 atoms): 413 to 590 s each on 16 vCPUs (AMD EPYC)."]}